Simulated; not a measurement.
{"formula": "Ba5Bi2P", "space_group": "C2/c", "property": "plasma frequency and Fermi velocity", "method": {"name": "r²SCAN+rVV10", "program": "The DFT code and BoltzTraP2 26.3.1", "known_error": "In our tests on 28 metals, its plasma frequencies missed the measured ones by 13% in the median and were mostly too high, most of all in the magnets Fe and FeSn, at 1.7 and 2.6 times the measured."}, "notes": ["BoltzTraP2 interpolated the bands from 248 irreducible k-points. The sums over the Fermi surface are at 300 K, without spin–orbit coupling. The plasma frequency is Drude's, unscreened. All electrons are taken to have one mean free path λ, which isn't calculated. Correlations that make electrons heavier are left out.", "These are the figures of the magnetic order that is given, and can change much with that order."], "caution": "Some of these results are doubtful; see the notes after them.", "structure": {"cell": {"a": 18.837, "b": 8.087, "c": 9.197, "beta": 93.84}, "sites": [["Ba", "4e", 0, 0.0796, 0.25], ["Ba", "8f", 0.0911, 0.3716, 0.9271], ["Ba", "8f", 0.2219, 0.0679, 0.307], ["Bi", "8f", 0.1026, 0.2121, 0.5676], ["P", "4c", 0.25, 0.25, 0]], "relaxed_in": "r²SCAN+rVV10", "starting_structure": "a calculated one from the Alexandria database"}, "values": {"plasma_frequency_eV": 0.38, "rms_fermi_velocity_1e5_m_per_s": 1.94, "resistivity_times_mean_free_path_1e-16_ohm_m2": 971, "lowest_plasma_frequency_eV": 0.3, "highest_plasma_frequency_eV": 0.43, "resistivity_times_mean_free_path_along_best_axis_1e-16_ohm_m2": 811, "resistivity_times_mean_free_path_along_worst_axis_1e-16_ohm_m2": null, "spin_polarisation_of_current_percent": -78}, "ground_state": {"method": "r²SCAN+rVV10", "program": "dft", "energy_above_hull_meV_per_atom": 58, "magnetic_order": "ferromagnetic", "kind_of_order_is_decided_in_this_method": false}, "notes_on_the_results": {"notes": ["The plasma frequency is 0.43 eV at 26° from [10−1], 0.41 along b and 0.30 at 12° from [101], with a root mean square of 0.38.", "The resistivity times λ is 811 × 10⁻¹⁶ Ω m² at 27° from [10−1], 893 along b and 1400 at 11° from [101], with a harmonic mean of 971. A product of over 999 isn't given as a value, since it is only rough, and the k-mesh's noise can make it far too low.", "The mean plasma frequency is 0.13 eV for the majority spin and 0.36 eV for the minority spin, which add in squares. In these sums the two spins have 0.05 and 0.01 states per eV and atom, with root-mean-square velocities of 0.71 and 4.21 × 10⁵ m/s. With one relaxation time, the current's spin polarisation is 78%, in favour of the minority spin.", "In this method it has few carriers, whose number rests on a slight overlap of the bands, so these figures are only rough.", "The remaining notes are on the crystal's structure and ground state.", "The crystal lies 58 meV per atom above another structure of this formula, one built by analogy with a form of Ba₅Bi₂As, in space group Pnma.", "The magnetic order is undecided, since a rougher run with opposed spins, which are slight within the atomic spheres, ended near or below parallel spins and wasn't followed up. DFT often gives a metal weak moments that the real one lacks, so this one's may not be real.", "The ground state's bands, in r²SCAN+rVV10, touch or overlap only slightly, and that functional can close a real gap."]}, "run_times": {"this_property": ["r²SCAN+rVV10 single point with band energies, 5 runs (16 atoms, 144 k-points, spin-polarised): from 46 s (bands at 36 k-points) to 2.1 min (bands at 320 k-points) on 16 vCPUs (AMD EPYC), summing to 8.1 min.", "BoltzTraP2, band interpolation and Boltzmann transport, 3 runs (16 atoms, 7 bands): from 2 s (36 irreducible k-points) to 3 s (94 irreducible k-points) on 4 vCPUs (AMD EPYC), summing to 7 s.", "Together these used 2.2 vCPU-hours."]}}